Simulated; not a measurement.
{"formula": "C18H12Br2O2", "space_group": "P2_1", "property": "Bader charges", "method": {"name": "r²SCAN+rVV10, with Bader's analysis of the density", "program": "our DFT code", "known_error": "In our tests on over 100 crystals, our DFT code's and VASP's mean charges of an element differed by 0.01 e in the median, and by about 0.3 e at most, in perchlorates, where our DFT code's match a calculation with all the electrons."}, "notes": ["Sites are numbered by element in the order of the structure's list, and are given only where an element's atoms differ by 0.05 e or more.", "A Bader charge is not an oxidation state: in a salt it's usually smaller, and in an alloy it also counts how the atoms share the space.", "Our own script averages the atoms' charges, and gives any maximum of the density on a bond between two like atoms of a non-metal or metalloid to those atoms.", "The remaining notes are on the crystal's structure and ground state.", "In a crystal of molecules, the gap in r²SCAN+rVV10 was typically 35 to 45% narrower than by G₀W₀ in our tests."], "caution": "The crystal's structure or ground state is in some doubt; see the notes after the results.", "structure": {"cell": {"a": 4.217, "b": 17.732, "c": 9.574, "beta": 92.48}, "sites": [["C", "2a", 0.0149, 0, 0.0789], ["C", "2a", 0.0214, 0.8683, 0.5668], ["C", "2a", 0.039, 0.101, 0.2533], ["C", "2a", 0.0482, 0.2032, 0.4276], ["C", "2a", 0.0755, 0.7287, 0.3405], ["C", "2a", 0.1357, 0.0277, 0.2118], ["C", "2a", 0.1505, 0.1302, 0.3849], ["C", "2a", 0.1495, 0.7459, 0.6575], ["C", "2a", 0.1706, 0.6444, 0.8335], ["C", "2a", 0.1757, 0.5433, 1.0076], ["C", "2a", 0.2681, 0.7171, 0.7894], ["C", "2a", 0.2808, 0.6167, 0.9668], ["C", "2a", 0.3448, 0.9866, 0.3003], ["C", "2a", 0.3566, 0.0871, 0.4708], ["C", "2a", 0.4539, 0.0166, 0.4274], ["C", "2a", 0.4198, 0.2319, -0.0045], ["C", "2a", 0.474, 0.7599, 0.8757], ["C", "2a", 0.4858, 0.6616, 0.0504], ["H", "2a", 0.0122, 0.2656, 0.7435], ["H", "2a", 0.2129, 0.3558, 0.3951], ["H", "2a", 0.1016, 0.9237, 0.6031], ["H", "2a", -0.0119, 0.3673, 0.5473], ["H", "2a", 0.1028, 0.6713, 0.3004], ["H", "2a", 0.3046, 0.7492, 0.3823], ["H", "2a", 0.2581, 0.2656, 0.9307], ["H", "2a", 0.4245, 0.9315, 0.2684], ["H", "2a", 0.442, 0.1101, 0.5702], ["H", "2a", 0.3794, 0.4844, 0.507], ["H", "2a", 0.4252, 0.1405, 0.8493], ["H", "2a", 0.4494, 0.3147, 0.1592], ["O", "2a", 0.1582, 0.2298, 0.5549], ["O", "2a", 0.2519, 0.8158, 0.6233], ["Br", "2a", 0.1289, 0.9009, 0.0267], ["Br", "2a", 0.3061, 0.5084, 0.1883]], "relaxed_in": "r²SCAN+rVV10", "starting_structure": "a measured one from the Crystallography Open Database"}, "values": {"mean_charges_e": {"C": 0.1, "H": 0.05, "O": -1.16, "Br": -0.06}, "charges_of_unlike_sites_e": {"C1": -0.05, "C2": 0.44, "C3": 0.01, "C4": 0.56, "C5": 0.44, "C6": 0.02, "C7": 0.0, "C8": 0.57, "C9": 0.01, "C10": -0.06, "C11": 0.0, "C12": 0.02, "C13": -0.03, "C14": -0.03, "C15": -0.02, "C16": -0.03, "C17": -0.03, "C18": -0.03, "H1": 0.03, "H2": 0.07, "H3": 0.04, "H4": 0.03, "H5": 0.03, "H6": 0.08, "H7": 0.05, "H8": 0.06, "H9": 0.07, "H10": 0.04, "H11": 0.06, "H12": 0.08}, "mean_basin_volumes_Å3": {"C": 9.8, "H": 6.7, "O": 13.3, "Br": 34.7}}, "ground_state": {"method": "r²SCAN+rVV10", "program": "our DFT code", "energy_above_hull_meV_per_atom": 230, "magnetic_order": "none"}, "notes_on_the_results": {"notes": ["The remaining notes are on the crystal's structure and ground state.", "The crystal's relaxation moved far from the starting structure."]}, "run_times": {"this_property": ["Our DFT code, r²SCAN+rVV10 single point with Bader charges (68 atoms, 64 k-points): 33 s on 16 vCPUs (AMD EPYC)."]}}